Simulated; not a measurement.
{"material": "amorphous SiO₂/largely crystalline HfO₂ with an oxide layer of 75% Dy and 25% Ta", "family": "dipole layers between amorphous silica and largely crystalline hafnia", "design": {"dopant": "Dy", "codopant": "Ta", "share": 25}, "added_cations_1e14_per_cm2": {"Dy": 5.44, "Ta": 1.81}, "method": "Learned potentials made this structure. NEP89 quenched the two films, and PET-MAD relaxed them, and then, with every mass set to 25 u, melted the middle of the stack at 5000 K, held it at 3200 K for 4.5 ps, cooled it to 1400 K in 9 ps and then to 100 K, and relaxed it. r²SCAN in our DFT code at 500 eV (PAW, Γ point, dipole correction) then relaxed it for up to 12 steps, towards 0.12 eV/Å. Atoms tagged 0 stayed where the potentials put them, and those tagged 2 moved as one body. The undoped stacks' and crystalline oxides' values were calculated beforehand in our DFT code, with the same PAW files. A threshold shift is the vacuum step of a blank, which is the same stack with a layer of HfO₂, less this stack's. The learned potential is poor for open 4f shells, so it melted Y in place of Dy, and only the DFT relaxation tells the two apart. There Dy is trivalent, with its 4f electrons held in the core, so their levels are left out of the gap.", "check_against_measurements": "This method missed its check: for six elements, differences between mean shifts were 0.32 V off, where 0.25 was allowed and predicting no change gives 0.44. That supports a large change's direction, and not its size. The other quantities are unchecked. Measured with Dy alone, in other stacks: about −0.25 V from a 1 nm cap, of which an unknown share reached the interface (Van Elshocht et al., Journal of Vacuum Science and Technology B 27, 209, 2009).", "limits": "There is no silicon channel, gate metal or fixed charge, and the layer was put at the interface by hand. The potentials have no explicit long-range electrostatics. PET-MAD's energies favour large dipoles more than r²SCAN's do, so it probably exaggerates differences between layers. The slab's free faces can set its gap. The melt's height is fixed by an assumed volume for each oxide, which the added thickness mostly repeats.", "note": "This is one small glass. Its step scatters from glass to glass by 0.6 to 1.2 V, depending on the layer, so only the mean of many is a prediction. A state's shares are as our DFT code divides it among the atoms, and another division would give other shares.", "caution": "Some of these results are doubtful; see the notes after them.", "zero_of_the_shifts": "The blank only adds HfO₂ to HfO₂, which should shift nothing, yet its vacuum step lies 0.26 ± 0.05 V from that of the stack with no layer, for an unknown cause. So the zero of these shifts is unsure by about that much, and those from the blank were mostly more negative than the measured ones.", "threshold_shift_of_all_cells_V": {"mean": -0.302, "standard_error": 0.072, "cells": 127, "mean_from_the_stack_with_no_layer": -0.039}, "r2SCAN": {"vacuum_step_hafnia_less_silica_eV": -0.9, "slab_gap_eV": 3.961, "highest_filled_state_shares": {"Si": 0.0, "O": 0.96, "Hf": 0.01, "Dy": 0.02, "Ta": 0.01}, "lowest_empty_state_shares": {"Si": 0.0, "O": 0.4, "Hf": 0.6, "Dy": 0.0, "Ta": 0.0}, "threshold_shift_V": -0.348, "largest_force_left_eV_per_angstrom": 0.7, "dopants": {"Dy": {"effective_coordination_number": 5.81, "oxygen_bond_angstrom": 2.297, "share_of_its_oxygens_on_Si": 0.35, "share_of_its_oxygens_on_Hf": 0.58}, "Ta": {"effective_coordination_number": 4.37, "oxygen_bond_angstrom": 1.899, "share_of_its_oxygens_on_Si": 0.2, "share_of_its_oxygens_on_Hf": 0.5}}, "Si_O_Si_bridges": 43, "oxygens_on_one_Si": 10, "O_O_bonds": 0}, "structure_from_the_learned_potentials": {"cell_angstrom": [10.5, 10.5, 29.0], "elements": "Si O O O O O O Si O Si O O Si O Si Si O O O O O O O Si O Si Si Si O Si O O Si O Si O O O Si Si O O O O O O Si Si O O O O O O Si Si O O O O O Si Si O O O O Si O Si O Si Hf O O Hf O O Hf Hf Hf O O Hf O O Hf O O O O O O Hf Hf O O Hf O O O O O O O O Hf O O Hf O O Hf Hf O O Hf O O O O O O Hf O Hf O O O Hf O O O Hf Hf Hf Hf O O O O O Hf Hf Dy Dy Dy O O O O O O Ta O O O Ta O O Dy Dy O O Dy O", "tags": "1110101010101110100110010101011000111110100101100001110011010011010000012111122211122211212122121112111211122212212212112221211112122121212122221111111111111111111111", "positions_angstrom": [[8.442, 3.696, 11.581], [0.249, 1.946, 14.787], [4.802, 2.749, 11.584], [4.388, 4.452, 5.986], [0.445, 6.463, 12.859], [7.135, 4.186, 5.919], [1.201, 7.938, 15.927], [8.097, 5.47, 6.295], [7.903, 3.139, 13.006], [2.338, 1.19, 5.73], [6.217, 1.474, 9.702], [5.652, 2.505, 7.363], [4.667, 7.104, 9.298], [7.464, 6.639, 9.757], [9.318, 6.453, 12.698], [0.326, 8.301, 8.355], [7.161, 9.19, 10.32], [5.387, 7.601, 7.964], [7.51, 8.94, 6.897], [6.14, 8.54, 12.559], [0.724, 6.08, 10.099], [2.685, 3.723, 7.698], [7.8, 0.941, 7.488], [0.736, 2.751, 11.156], [9.202, 10.196, 5.342], [5.743, 9.211, 11.152], [0.176, 9.542, 5.673], [1.254, 5.758, 11.651], [9.549, 5.746, 5.594], [4.781, 1.558, 10.464], [8.827, 7.711, 11.787], [5.148, 8.707, 5.702], [6.307, 1.23, 8.135], [0.181, 9.492, 7.287], [1.577, 1.639, 13.889], [6.727, 0.143, 14.04], [9.444, 8.32, 9.23], [2.564, 6.747, 11.393], [7.369, 5.17, 9.063], [5.132, 10.328, 5.958], [9.122, 5.143, 11.78], [1.743, 5.409, 5.758], [5.978, 4.854, 8.2], [3.868, 6.938, 16.156], [0.517, 6.892, 7.565], [3.58, 1.796, 9.401], [2.033, 7.053, 9.87], [0.481, 6.482, 5.991], [0.49, 7.967, 5.206], [2.345, 2.781, 5.273], [3.814, 0.568, 5.413], [4.653, 8.385, 10.295], [1.53, 8.523, 9.407], [9.623, 2.722, 11.063], [2.765, 4.144, 6.128], [6.256, 7.944, 6.633], [7.435, 4.024, 10.26], [3.182, 6.676, 8.81], [8.501, 5.274, 7.87], [4.933, 0.181, 11.405], [6.557, 0.323, 5.295], [7.849, 10.387, 6.226], [6.121, 9.122, 14.098], [2.269, 0.206, 14.193], [1.267, 0.123, 5.101], [1.159, 2.504, 9.594], [5.297, 0.058, 7.584], [2.272, 2.344, 8.444], [1.971, 1.234, 7.314], [5.749, 4.013, 6.809], [7.004, 6.656, 6.015], [8.266, 7.968, 10.27], [9.912, 2.228, 23.464], [2.28, 0.223, 20.216], [4.588, 1.487, 18.761], [0.165, 5.793, 19.787], [1.793, 4.847, 16.018], [3.514, 3.977, 23.891], [2.072, 7.475, 22.369], [4.662, 5.725, 23.457], [2.074, 6.496, 17.032], [5.146, 8.85, 17.669], [5.044, 5.85, 10.297], [9.91, 5.727, 23.472], [5.912, 5.726, 21.872], [5.954, 0.475, 23.838], [0.21, 2.348, 19.603], [4.55, 3.84, 20.175], [8.762, 7.478, 23.899], [9.743, 4.043, 18.925], [8.766, 0.484, 23.899], [10.048, 0.475, 19.914], [8.763, 3.976, 23.894], [4.661, 9.223, 23.462], [4.05, 9.555, 19.133], [0.662, 9.22, 21.887], [1.593, 3.932, 20.223], [7.444, 4.637, 14.55], [1.542, 2.397, 18.122], [0.705, 3.979, 23.837], [4.198, 7.856, 20.105], [7.009, 0.941, 17.007], [7.314, 3.996, 20.327], [3.19, 9.224, 22.075], [8.589, 3.523, 15.734], [6.762, 8.175, 15.223], [4.595, 5.935, 20.016], [8.441, 2.228, 22.075], [0.706, 0.477, 23.837], [7.327, 7.477, 22.365], [3.095, 5.498, 18.669], [3.514, 7.475, 23.889], [9.913, 9.227, 23.474], [7.823, 5.038, 18.568], [8.44, 9.229, 22.088], [3.186, 5.726, 22.074], [5.885, 7.102, 16.703], [0.668, 2.226, 21.881], [7.274, 0.713, 19.93], [9.756, 8.937, 18.464], [0.66, 5.73, 21.885], [3.193, 2.224, 22.08], [5.955, 3.982, 23.837], [6.163, 2.395, 19.796], [3.514, 0.473, 23.893], [8.633, 0.186, 18.269], [2.393, 9.111, 18.154], [4.079, 3.475, 17.031], [1.356, 7.447, 20.236], [7.328, 0.478, 22.371], [5.979, 6.101, 18.649], [8.439, 5.728, 22.084], [5.954, 7.472, 23.833], [0.846, 9.345, 19.691], [7.325, 3.979, 22.365], [3.177, 3.381, 18.791], [4.661, 2.226, 23.47], [4.226, 0.768, 16.129], [5.915, 2.232, 21.887], [8.804, 6.354, 19.73], [0.704, 7.478, 23.847], [5.915, 9.222, 21.88], [2.076, 3.975, 22.364], [2.077, 0.474, 22.366], [9.536, 7.89, 16.498], [2.976, 9.33, 15.818], [3.806, 4.52, 15.102], [6.6, 3.303, 18.022], [1.376, 4.153, 11.716], [5.874, 5.37, 15.516], [4.532, 9.344, 14.319], [1.228, 1.667, 12.254], [9.594, 1.791, 17.787], [5.026, 4.707, 11.78], [2.848, 2.654, 14.161], [8.987, 10.005, 16.254], [3.756, 5.083, 12.973], [5.449, 2.018, 16.795], [0.268, 6.284, 17.852], [5.787, 2.696, 15.018], [8.337, 1.248, 15.12], [0.146, 3.354, 16.51], [8.686, 6.235, 14.166], [7.896, 6.379, 17.002], [4.497, 1.067, 13.868], [6.451, 5.184, 12.756]]}, "structure_after_r2SCAN": {"cell_angstrom": [10.5, 10.5, 29.0], "elements": "Si O O O O O O Si O Si O O Si O Si Si O O O O O O O Si O Si Si Si O Si O O Si O Si O O O Si Si O O O O O O Si Si O O O O O O Si Si O O O O O Si Si O O O O Si O Si O Si Hf O O Hf O O Hf Hf Hf O O Hf O O Hf O O O O O O Hf Hf O O Hf O O O O O O O O Hf O O Hf O O Hf Hf O O Hf O O O O O O Hf O Hf O O O Hf O O O Hf Hf Hf Hf O O O O O Hf Hf Dy Dy Dy O O O O O O Ta O O O Ta O O Dy Dy O O Dy O", "tags": "1110101010101110100110010101011000111110100101100001110011010011010000012111122211122211212122121112111211122212212212112221211112122121212122221111111111111111111111", "positions_angstrom": [[8.257, 3.767, 11.589], [-0.433, 2.25, 14.458], [4.671, 2.657, 11.58], [4.388, 4.452, 5.986], [0.374, 6.543, 12.794], [7.135, 4.186, 5.919], [0.491, 8.232, 15.814], [8.097, 5.47, 6.295], [7.283, 3.058, 12.64], [2.338, 1.19, 5.73], [6.201, 1.52, 9.693], [5.652, 2.505, 7.363], [4.674, 6.984, 9.281], [7.436, 6.753, 9.654], [9.246, 6.632, 12.723], [0.326, 8.301, 8.355], [7.059, 9.243, 10.282], [5.387, 7.601, 7.964], [7.51, 8.94, 6.897], [5.925, 8.639, 12.532], [0.658, 6.082, 10.042], [2.685, 3.723, 7.698], [7.8, 0.941, 7.488], [0.553, 2.848, 11.02], [9.202, 10.196, 5.342], [5.607, 9.203, 11.067], [0.176, 9.542, 5.673], [1.164, 5.79, 11.607], [9.549, 5.746, 5.594], [4.736, 1.552, 10.417], [8.792, 7.787, 11.683], [5.148, 8.707, 5.702], [6.307, 1.23, 8.135], [0.181, 9.492, 7.287], [0.956, 1.764, 13.736], [6.067, 0.398, 13.874], [9.431, 8.406, 9.198], [2.502, 6.727, 11.365], [7.337, 5.272, 9.026], [5.132, 10.328, 5.958], [8.938, 5.151, 12.139], [1.743, 5.409, 5.758], [5.978, 4.854, 8.2], [3.146, 7.302, 15.959], [0.517, 6.892, 7.565], [3.549, 1.792, 9.344], [2.027, 6.995, 9.82], [0.481, 6.482, 5.991], [0.49, 7.967, 5.206], [2.345, 2.781, 5.273], [3.814, 0.568, 5.413], [4.588, 8.276, 10.24], [1.566, 8.482, 9.36], [9.453, 2.952, 10.882], [2.765, 4.144, 6.128], [6.256, 7.944, 6.633], [7.31, 4.228, 10.289], [3.185, 6.549, 8.787], [8.501, 5.274, 7.87], [4.738, 0.12, 11.212], [6.557, 0.323, 5.295], [7.849, 10.387, 6.226], [5.582, 9.346, 13.975], [1.556, 0.316, 14.106], [1.267, 0.123, 5.101], [1.093, 2.563, 9.515], [5.297, 0.058, 7.584], [2.272, 2.344, 8.444], [1.971, 1.234, 7.314], [5.749, 4.013, 6.809], [7.004, 6.656, 6.015], [8.215, 8.075, 10.196], [9.058, 2.619, 23.138], [1.383, 0.714, 19.937], [3.812, 1.772, 18.52], [-0.578, 6.086, 19.45], [1.191, 5.085, 15.477], [2.661, 4.368, 23.564], [1.218, 7.866, 22.043], [3.809, 6.116, 23.131], [1.322, 6.628, 16.634], [4.389, 9.214, 17.456], [5.079, 5.755, 10.302], [9.057, 6.118, 23.146], [5.058, 6.117, 21.546], [5.1, 0.866, 23.512], [-0.539, 2.64, 19.309], [3.754, 4.198, 19.883], [7.909, 7.869, 23.573], [8.851, 4.267, 18.9], [7.912, 0.875, 23.572], [9.221, 0.804, 19.566], [7.91, 4.367, 23.568], [3.807, 9.614, 23.136], [3.307, 9.966, 18.92], [-0.192, 9.612, 21.561], [0.833, 4.3, 19.902], [7.042, 5.607, 14.835], [0.781, 2.782, 17.798], [-0.148, 4.37, 23.511], [3.382, 8.196, 19.82], [6.289, 1.259, 16.72], [6.419, 4.417, 20.034], [2.336, 9.615, 21.749], [7.956, 3.992, 15.469], [6.21, 8.427, 15.156], [3.798, 6.286, 19.72], [7.588, 2.619, 21.749], [-0.148, 0.868, 23.511], [6.474, 7.868, 22.039], [2.355, 5.816, 18.314], [2.66, 7.866, 23.563], [9.059, 9.618, 23.148], [7.082, 5.288, 18.35], [7.587, 9.62, 21.762], [2.332, 6.117, 21.747], [5.066, 7.448, 16.573], [-0.185, 2.617, 21.555], [6.478, 1.075, 19.633], [9.003, 9.257, 18.112], [-0.194, 6.121, 21.559], [2.339, 2.615, 21.754], [5.101, 4.373, 23.511], [5.37, 2.734, 19.504], [2.661, 0.864, 23.567], [7.896, 0.555, 17.898], [1.675, 9.629, 17.926], [3.364, 3.727, 16.774], [0.534, 7.798, 19.839], [6.475, 0.869, 22.044], [5.27, 6.481, 18.407], [7.586, 6.12, 21.758], [5.1, 7.863, 23.507], [0.059, 9.715, 19.347], [6.472, 4.37, 22.039], [2.407, 3.707, 18.508], [3.807, 2.616, 23.143], [3.53, 0.943, 15.897], [5.061, 2.623, 21.561], [8.094, 6.72, 19.327], [-0.149, 7.869, 23.521], [5.061, 9.612, 21.554], [1.223, 4.366, 22.038], [1.224, 0.865, 22.04], [8.802, 8.323, 16.108], [2.351, 9.51, 15.65], [3.235, 4.623, 14.772], [5.859, 3.591, 17.727], [1.22, 4.187, 11.681], [5.15, 5.704, 15.379], [3.973, 9.486, 14.088], [0.853, 1.679, 12.072], [8.85, 2.171, 17.436], [5.335, 4.6, 11.789], [2.234, 2.752, 14.01], [8.292, 10.426, 15.897], [3.827, 4.925, 12.68], [4.685, 2.252, 16.526], [-0.44, 6.09, 17.419], [4.997, 2.877, 14.76], [7.588, 1.722, 14.778], [-0.476, 3.708, 16.175], [8.612, 6.88, 14.201], [7.244, 6.592, 16.626], [3.866, 1.204, 13.622], [6.434, 5.571, 12.871]]}, "notes_on_the_results": {"known_limit": "Where our DFT code holds a lanthanide's 4f shell in the core, it uses pslibrary's PAW files with an added f projector. That projector was set by agreement with VASP, so a repeat in VASP isn't wholly independent. "}, "run_times": ["melt and quench of 2 cells with the learned potential PET-MAD, 64 runs (166 atoms): 2,088 to 6,981 s each on 4 vCPUs (AMD EPYC, Intel Xeon).", "r²SCAN relaxation in our DFT code, 127 runs (166 atoms): 126 to 1,321 s each on 16 vCPUs (AMD EPYC, Intel Xeon).", "HSE06 single point in our DFT code, 4 runs (166 atoms): 553 to 970 s each on 16 vCPUs (AMD EPYC, Intel Xeon)."]}